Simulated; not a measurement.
{"formula": "Na2Ga2TeSe3", "space_group": "C2", "property": "Bader charges", "method": {"name": "r²SCAN+rVV10, with Bader's analysis of the density", "program": "our DFT code", "known_error": "In our tests on over 100 crystals, our DFT code's and VASP's mean charges of an element differed by 0.01 e in the median, and by about 0.3 e at most, in perchlorates, where our DFT code's match a calculation with all the electrons."}, "notes": ["A Bader charge is not an oxidation state: in a salt it's usually smaller, and in an alloy it also counts how the atoms share the space.", "Our own script averages the atoms' charges, and gives any maximum of the density on a bond between two like atoms of a non-metal or metalloid to those atoms.", "The values leave out spin–orbit coupling.", "The remaining notes are on the crystal's structure and ground state.", "The gap in r²SCAN+rVV10 is typically 20 to 30% too narrow, by our tests."], "structure": {"cell": {"a": 11.492, "b": 6.699, "c": 6.849, "beta": 123.91}, "sites": [["Na", "4c", 0.1492, 0, 0.8829], ["Ga", "4c", 0.1287, 0.4694, 0.3864], ["Te", "2a", 0, 0.6793, 0], ["Se", "2b", 0, 0.2759, 0.5], ["Se", "4c", 0.2497, 0.7195, 0.6875]], "relaxed_in": "r²SCAN+rVV10", "starting_structure": "a calculated one, made by putting other elements into a structure from the Materials Project or the Crystallography Open Database and relaxing it with the learned potential PET-OMat"}, "values": {"mean_charges_e": {"Na": 0.85, "Ga": 1.01, "Te": -0.81, "Se": -0.98}, "mean_basin_volumes_Å3": {"Na": 10.7, "Ga": 15.2, "Te": 48.6, "Se": 39.5}}, "ground_state": {"method": "r²SCAN+rVV10", "program": "our DFT code", "energy_above_hull_meV_per_atom": 16, "magnetic_order": "none"}, "run_times": {"this_property": ["Our DFT code, r²SCAN+rVV10 single point with Bader charges (8 atoms, 180 k-points): 45 s on 4 vCPUs (Intel Xeon)."]}}